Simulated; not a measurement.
{"formula": "CaLa3Au4", "space_group": "I4/mmm", "property": "Mössbauer parameters", "of": {"nucleus": "197Au"}, "method": {"name": "r²SCAN", "program": "dft", "known_error": "Those of linear gold(I) were 11 to 38% too small, and those of square-planar gold(III) up to 1.9 mm/s off, most of all where the measured one is near zero."}, "notes": ["Spin–orbit coupling is left out, which can move the gradients at and beside Au. In our tests it moved some heavy elements' by next to nothing, and Bi's in Bi₂Se₃ by over half.", "The line was fitted to shifts from −1.47 to +2.45 mm/s, so one outside that range may be further off."], "structure": {"cell": {"a": 5.274, "c": 15.01}, "sites": [["Ca", "2a", 0, 0, 0], ["La", "2b", 0, 0, 0.5], ["La", "4e", 0, 0, 0.2439], ["Au", "8g", 0, 0.5, 0.124]], "relaxed_in": "r²SCAN", "starting_structure": "a calculated one from the Alexandria database"}, "values": {"sites": {"Au": {"isomer_shift_mm_per_s": null, "quadrupole_splitting_mm_per_s": -0.14, "Vzz_1e21_V_per_m2": -1.2, "asymmetry": 0.71, "Vzz_axis": "along c"}}}, "ground_state": {"method": "r²SCAN", "program": "dft", "energy_above_hull_meV_per_atom": 45, "magnetic_order": "none"}, "notes_on_the_results": {"notes": ["The parameters are for atoms at rest. Velocities are for the γ ray of 77.3 keV. The splitting has the sign of eQVzz, for the ground level's tabulated quadrupole moment Q of +547 mb (Stone, IAEA, INDC(NDS)-0833, 2021).", "At Au the isomer shift comes out as +6.72 mm/s.", "At Au, a coarser mesh of k-points changes the quadrupole splitting by 0.01 mm/s.", "By Löwdin's projections in the DFT code, Au's d orbitals hold 9.62 electrons, and dxy + dx²−y² − (dxz + dyz)/2 − dz² is 0.00, with z along the axis of Vzz. These counts move charge from anions to cations, so they compare only between sites with like neighbours, and to about 0.03 electron. A positive imbalance makes Vzz more positive, but uneven p orbitals, which aren't counted, often outweigh it.", "The isomer shift is against a source in Pt, from the density at the nucleus by a straight line that is fitted to the measured shifts of 12 sites. It misses those by nearly a fifth of their range, so the shift isn't given as a value."]}, "run_times": {"this_property": ["r²SCAN single point with electric field gradients (8 atoms, 1,944 k-points): 2.5 min on 4 vCPUs (Intel Xeon).", "r²SCAN single point with electric field gradients on a coarser k-mesh as a check (8 atoms, 864 k-points): 88 s on 4 vCPUs (Intel Xeon).", "r²SCAN single point (8 atoms, 512 k-points): 27 s on 4 vCPUs (AMD EPYC).", "Together these used 17 vCPU-minutes."]}}